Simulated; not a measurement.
{"step": "CoH(PF3)4* + H* → Co(PF3)4* + H2*", "face": "CoSi₂(111)", "about": "Part of a network of reactions for the thermal atomic layer deposition of CoSi2 on itself. The slab was cut from the crystal at rev-vdW-DF2's lattice (a = 5.349 Å), and is 10.7 Å thick, with its lowest 50% of atoms held and Si outermost. In rev-vdW-DF2 it had the lowest surface energy of 18 endings of 9 low-index faces that aren't polar, each in its smallest cell, at chemical potentials midway between those of the film's equilibria with its two neighbouring solids. In rev-vdW-DF2's tests of this slab with Cl, CO and an adatom, a finer k-mesh than the energies' moved an energy of adsorption by up to 0.02 eV (1.6%), a wider cell (where the site was the same) by 0.01 eV (1.2%), and more held layers by 0.09 eV (7.5%), where the percentages are of those energies' mean size.", "method": "Plane-wave PAW DFT in our DFT code. rev-vdW-DF2 made the structures and vibrations, from starts that learned potentials proposed, and r²SCAN+rVV10, optB88-vdW and RPBE are single points on those structures. optB88-vdW is close kin to rev-vdW-DF2, so their agreement shows little, and RPBE has no dispersion, so it binds large fragments too weakly. A star marks what is adsorbed. Each fragment is alone in its cell on a clean face, where a film that grows is crowded and rough. Energies are electronic, with no zero-point energy unless they say so. The slab is Co48Si96, with its lowest 72 atoms held, in a cell of 1.49 nm² by 32.5 Å, with a dipole correction. Its k-mesh is 2×2 shifted for structures and 3×3 shifted for energies, which are extrapolated from a Gaussian smearing of 0.2 eV. Each energy had a search for lower electronic states. rev-vdW-DF2's also tested for a magnet, and the other methods have spin only where it found one. Wavenumbers are with the slab held still, so by the reduced mass the stretch of a bond to one of its atoms is too low, by up to about half where that atom is much the lighter. Reactants and products are each at their lowest found, and apart, from runs that aren't among those timed here. For a metal complex that any cycle doses, a whole silane, H2, O2, O3 and N2O, that is only among the forms in which it lands from the gas. Atoms count as bonded within 1.22 times the sum of their covalent radii plus 0.1 Å, and hollows of different stacking aren't told apart.", "search": "The learned potential PET-MAD began 36 scans and 80 guesses with the bonds half made, and refined the lowest, which it also tried at 24 other places. Another learned potential climbed from 32 copies of the lowest tops. DFT tried 2 of the lowest paths, and a lower one may exist. Moves between sites and conformers are taken to be faster than the step. One calculator jumped between all these structures, which is the likely cause of any warning on its trajectory's energy.", "known_errors": ["Against 15 barriers of small molecules on Ru, Rh, Ir and NiAl, derived from measurements (three are those of functionals that match molecular beams, one of them RPBE), the mean absolute error was 0.41 eV (46% of the mean size) in rev-vdW-DF2, 0.50 (55%) in r²SCAN+rVV10, 0.35 (39%) in optB88-vdW and 0.16 (18%) in RPBE. On average rev-vdW-DF2 put the 7 from the gas 0.56 eV (77%) too low, the 5 splittings on the surface 0.29 eV (31%) too low and the 3 recombinations 0.28 eV (22%) too high. In rev-vdW-DF2, 29 differences between them of over 0.2 eV (0.87 on average) were 58% off, and 86% had the right sign. So rev-vdW-DF2 missed our pass mark (0.2 eV and 25%, with differences under 50% off and 85% right in sign). RPBE met it. Trends between faces are barely tested. No measured case had a halogen, a precursor or a large ligand, or was on Mo or a silicide.", "In all 26 whole reactions that were checked against tabulated enthalpies (of metal halides, carbonyls and RuO₄), all four methods put the way from the gaseous precursor to the film too far uphill, by a mean 1.6 to 1.9 eV a molecule (47% to 57% of the mean size). Their spread doesn't show this error, and how it's shared among the steps is unknown.", "A random 162 steps were searched again on PET-MAD alone, about three times as hard and from another seed. In rev-vdW-DF2 its top was over 0.1 eV lower (about 14% of a typical barrier) in 24, and that much higher in 11. Only 10 of the lower ones were converged saddles that lead to the products, and those were at most 0.5 eV lower.", "As a test of the program alone, VASP made r²SCAN+rVV10 single points on the same structures for 1099 steps of smaller fragments without spin. Its barriers differed from our DFT code's by a mean 0.004 eV (0.6% of their mean size), and by at most 0.03."], "outcome": "On the lowest proposed path DFT couldn't converge this step's saddle, so the barrier is only an estimate, which may be too high or too low. The top is no stationary point: DFT relaxed it with its reacting coordinates held where PET-MAD's path was highest, and with springs on any other bond within the adsorbate that was about to part. Its distances from the slab were held too, as a first relaxation slid away from that point or was otherwise unsound. ", "reaction_energy_eV": {"rev-vdW-DF2": 0.91, "r²SCAN+rVV10": 1.26, "optB88-vdW": 0.76, "RPBE": 1.19, "range": "0.50 eV, 49% of their mean size (0.50 eV without RPBE)", "signs": "agree"}, "in_rev-vdW-DF2": {"apart": {"CoH(PF3)4*": "no bond to the slab", "H*": "H to 1 Co and 1 Si", "Co(PF3)4*": "Co to 1 Si", "H2*": "no bond to the slab"}, "at_the_top": {"bonds_to_the_slab_Å": "none, and the nearest contact is 1.95 Å", "own_bonds_Å": {"Co1–P3": 2.07, "F2–P3": 1.59, "P3–F4": 1.58, "P3–F5": 1.59, "Co1–P7": 2.07, "F6–P7": 1.58, "P7–F8": 1.58, "P7–F9": 1.58, "Co1–P11": 2.07, "F10–P11": 1.59, "P11–F12": 1.59, "P11–F13": 1.58, "Co1–P15": 2.06, "F14–P15": 1.6, "P15–F16": 1.58, "P15–F17": 1.59}, "bader_charge_e": -0.49, "bader_charges_e": {"Co1": -0.01, "F2": -0.81, "P3": 2.29, "F4": -0.79, "F5": -0.8, "F6": -0.79, "P7": 2.35, "F8": -0.79, "F9": -0.79, "F10": -0.81, "P11": 2.28, "F12": -0.81, "F13": -0.79, "F14": -0.81, "P15": 2.27, "F16": -0.8, "F17": -0.81}, "work_function_eV": {"clean": 5.15, "with_it": 6.31}, "largest_move_of_a_slab_atom_Å": 0.08, "wavenumbers_cm-1": "435i 381i 31i 25i 16i 11i 4 6 17 19 20 22 37 42 46 51 55 168 170 171 175 181 193 198 202 205 329 331 333 337 342 343 346 351 352 365 378 384 424 485 495 496 500 704 757 763 769 788 790 796 802 804 811 823 828 858 3393", "structure_Å": "Co1 0.00 0.00 5.04; F2 2.71 1.00 3.74; P3 2.05 -0.07 4.72; F4 3.12 0.06 5.88; F5 2.68 -1.35 4.02; F6 0.11 -1.23 7.97; P7 -0.34 0.01 7.08; F8 0.29 1.14 7.99; F9 -1.82 0.11 7.62; F10 -2.13 -1.49 3.24; P11 -0.97 -1.68 4.32; F12 -0.14 -2.75 3.47; F13 -1.73 -2.71 5.24; F14 0.00 2.51 3.13; P15 -0.82 1.72 4.24; F16 -1.22 2.98 5.12; F17 -2.18 1.64 3.42; H18 0.31 -0.16 2.62; H19 0.40 -0.20 1.84"}}, "notes": ["CoH(PF3)4* is taken as it lands from the gas, with no full bond from its Co to the slab. A form with one may be much lower, and may be the one in which it lands on another face.", "Whatever has over nine atoms other than H is in a wider cell than the rest. Each energy is taken against its own cell's clean slab."], "doubts": ["Some of these results are doubtful; see the notes after them."], "notes_on_the_results": {"doubts": ["Co(PF3)4* moves an atom of the slab by 0.82 Å, so it doesn't simply lie on the face as that was cut."]}, "run_times": ["a search for a fragment's poses with the learned potential PET-MAD (162 atoms): 2,260 s on 16 vCPUs (Intel Xeon).", "a search for a step's saddles with the learned potential PET-MAD (163 atoms): 11,485 s on 16 vCPUs (AMD EPYC).", "a run of our DFT code that needed more memory, 5 runs (163 atoms): 724 to 7,085 s each on 16 vCPUs (AMD EPYC, Intel Xeon).", "rev-vdW-DF2 search for a saddle and its ends in our DFT code, with the learned potential PET-MAD choosing the steps (163 atoms): 12,057 s on 32 vCPUs (AMD EPYC).", "rev-vdW-DF2 relaxation of a slab in our DFT code (144 atoms): 66 s on 16 vCPUs (AMD EPYC).", "rev-vdW-DF2 single point on a slab in our DFT code, with a search for lower electronic states, 2 runs (144 atoms): 60 to 1,270 s each on 16 vCPUs (AMD EPYC).", "r²SCAN+rVV10 single point on a slab in our DFT code, with a search for lower electronic states, 2 runs (144 to 163 atoms): 393 to 963 s each on 16 vCPUs (AMD EPYC, Intel Xeon).", "optB88-vdW single point on a slab in our DFT code, with a search for lower electronic states, 2 runs (144 to 163 atoms): 122 to 177 s each on 16 vCPUs (AMD EPYC).", "RPBE single point on a slab in our DFT code, with a search for lower electronic states, 2 runs (144 to 163 atoms): 95 to 199 s each on 16 vCPUs (AMD EPYC, Intel Xeon).", "searches for saddles and their ends with a learned potential, and not DFT (163 atoms): 49 s on one shared H100.", "rev-vdW-DF2 search for a saddle and its ends in our DFT code, with the learned potential PET-MAD choosing the steps, 2 runs (163 atoms): 2,594 to 10,059 s each on 16 vCPUs (AMD EPYC, Intel Xeon).", "rev-vdW-DF2 relaxation of a held top in our DFT code, with the learned potential PET-MAD choosing the steps (163 atoms): 1,331 s on 16 vCPUs (Intel Xeon).", "rev-vdW-DF2 single point on a slab in our DFT code, with a search for lower electronic states (163 atoms): 368 s on 32 vCPUs (AMD EPYC).", "rev-vdW-DF2 force constants of an adsorbate by finite differences in our DFT code, 4 runs (163 atoms): 851 to 1,534 s each on 32 vCPUs (AMD EPYC)."]}